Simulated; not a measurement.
{"formula": "Ag3(AsF6)F2", "space_group": "C222", "property": "infrared spectrum", "method": {"name": "r²SCAN+rVV10, from the harmonic vibrations at Γ and the Born charges, with the response to a field in r²SCAN", "program": "dft", "known_error": "In our tests of r²SCAN on 200 measured infrared and Raman lines of 41 crystals, half of the frequencies were within 1.6% and nine in ten within 7%, soft ones worst, but no intensity was compared with a measurement."}, "notes": ["By symmetry, the optical modes are 6A, seen in Raman spectra alone; and 9B1 + 8B2 + 10B3, seen in both Raman and infrared spectra.", "Only a few kinds of bond are examined in naming a mode's motion, so it may also stretch others.", "The lines are at their harmonic, transverse frequencies, and a negative one is imaginary. Stability away from Γ wasn't calculated. Intensities are areas, averaged over directions and for a mole of the formula as it's written. A relative one has the largest as 100, and is null where symmetry forbids the line. Brackets give the direction of the field that is absorbed. Only the main shares of the kinetic energy are given.", "The remaining notes are on the crystal's structure and ground state.", "r²SCAN+rVV10 puts Cu's and Ag's filled d levels too high, so such a compound's gap is typically 1 to 2 eV too narrow, and can close."], "caution": "Some of these results are doubtful; see the notes after them.", "values": {"infrared_active_lines": 27, "strongest_line_cm-1": null, "as_calculated_for_the_unstable_structure": {"strongest_line_cm-1": 674, "its_intensity_km_per_mol": 501, "total_intensity_km_per_mol": 2083, "highest_polar_longitudinal_frequency_cm-1": 732, "lines": [{"frequency_cm-1": -49, "symmetry": "B3 (∥ a)", "relative_intensity": 5, "raman_active": true, "kinetic_energy": "F 70%, Ag 30%"}, {"frequency_cm-1": -31, "symmetry": "B3 (∥ a)", "relative_intensity": 0, "raman_active": true, "kinetic_energy": "F 49%, Ag 28%, As 24%", "motion": "shifts AsF₆ groups"}, {"frequency_cm-1": 7, "symmetry": "B2 (∥ b)", "relative_intensity": 2, "raman_active": true, "kinetic_energy": "Ag 64%, F 36%"}, {"frequency_cm-1": 31, "symmetry": "B2 (∥ b)", "relative_intensity": 0, "raman_active": true, "kinetic_energy": "F 69%, Ag 21%"}, {"frequency_cm-1": 31, "symmetry": "B3 (∥ a)", "relative_intensity": 2, "raman_active": true, "kinetic_energy": "Ag 75%, F 24%"}, {"frequency_cm-1": 59, "symmetry": "B1 (∥ c)", "relative_intensity": 4, "raman_active": true, "kinetic_energy": "F 51%, Ag 31%, As 18%"}, {"frequency_cm-1": 62, "symmetry": "B3 (∥ a)", "relative_intensity": 1, "raman_active": true, "kinetic_energy": "Ag 75%, F 25%"}, {"frequency_cm-1": 68, "symmetry": "B2 (∥ b)", "relative_intensity": 0, "raman_active": true, "kinetic_energy": "Ag 97%"}, {"frequency_cm-1": 82, "symmetry": "B1 (∥ c)", "relative_intensity": 0, "raman_active": true, "kinetic_energy": "Ag 86%"}, {"frequency_cm-1": 114, "symmetry": "B3 (∥ a)", "relative_intensity": 0, "raman_active": true, "kinetic_energy": "F 73%, Ag 27%", "motion": "turns AsF₆ groups"}, {"frequency_cm-1": 133, "symmetry": "A", "relative_intensity": null, "raman_active": true, "kinetic_energy": "Ag 94%"}, {"frequency_cm-1": 139, "symmetry": "B2 (∥ b)", "relative_intensity": 4, "raman_active": true, "kinetic_energy": "F 50%, Ag 30%, As 19%"}, {"frequency_cm-1": 166, "symmetry": "B1 (∥ c)", "relative_intensity": 11, "raman_active": true, "kinetic_energy": "F 91%"}, {"frequency_cm-1": 170, "symmetry": "B1 (∥ c)", "relative_intensity": 0, "raman_active": true, "kinetic_energy": "F 87%", "motion": "turns AsF₆ groups"}, {"frequency_cm-1": 235, "symmetry": "B3 (∥ a)", "relative_intensity": 0, "raman_active": true, "kinetic_energy": "F 99%", "motion": "bends AsF₆ groups"}, {"frequency_cm-1": 245, "symmetry": "B1 (∥ c)", "relative_intensity": 1, "raman_active": true, "kinetic_energy": "F 99%", "motion": "bends AsF₆ groups"}, {"frequency_cm-1": 261, "symmetry": "B3 (∥ a)", "relative_intensity": 31, "raman_active": true, "kinetic_energy": "F 94%", "motion": "stretches Ag–F"}, {"frequency_cm-1": 276, "symmetry": "A", "relative_intensity": null, "raman_active": true, "kinetic_energy": "F 100%", "motion": "stretches Ag–F"}, {"frequency_cm-1": 283, "symmetry": "A", "relative_intensity": null, "raman_active": true, "kinetic_energy": "F 95%", "motion": "stretches Ag–F"}, {"frequency_cm-1": 348, "symmetry": "B3 (∥ a)", "relative_intensity": 15, "raman_active": true, "kinetic_energy": "F 84%, As 16%", "motion": "bends AsF₆ groups"}, {"frequency_cm-1": 359, "symmetry": "A", "relative_intensity": null, "raman_active": true, "kinetic_energy": "F 99%", "motion": "bends AsF₆ groups"}, {"frequency_cm-1": 360, "symmetry": "B1 (∥ c)", "relative_intensity": 53, "raman_active": true, "kinetic_energy": "F 83%", "motion": "stretches Ag–F"}, {"frequency_cm-1": 381, "symmetry": "B2 (∥ b)", "relative_intensity": 60, "raman_active": true, "kinetic_energy": "F 71%, As 20%", "motion": "bends AsF₆ groups"}, {"frequency_cm-1": 387, "symmetry": "B2 (∥ b)", "relative_intensity": 1, "raman_active": true, "kinetic_energy": "F 73%, Ag 20%", "motion": "stretches Ag–F"}, {"frequency_cm-1": 391, "symmetry": "B3 (∥ a)", "relative_intensity": 8, "raman_active": true, "kinetic_energy": "F 82%, As 17%", "motion": "bends AsF₆ groups"}, {"frequency_cm-1": 392, "symmetry": "B1 (∥ c)", "relative_intensity": 3, "raman_active": true, "kinetic_energy": "F 90%", "motion": "bends AsF₆ groups"}, {"frequency_cm-1": 397, "symmetry": "B1 (∥ c)", "relative_intensity": 1, "raman_active": true, "kinetic_energy": "F 88%", "motion": "bends AsF₆ groups"}, {"frequency_cm-1": 539, "symmetry": "B2 (∥ b)", "relative_intensity": 4, "raman_active": true, "kinetic_energy": "F 100%", "motion": "stretches As–F antisymmetrically"}, {"frequency_cm-1": 576, "symmetry": "A", "relative_intensity": null, "raman_active": true, "kinetic_energy": "F 100%", "motion": "stretches As–F antisymmetrically"}, {"frequency_cm-1": 642, "symmetry": "B3 (∥ a)", "relative_intensity": 55, "raman_active": true, "kinetic_energy": "F 72%, As 28%", "motion": "stretches As–F antisymmetrically"}, {"frequency_cm-1": 666, "symmetry": "A", "relative_intensity": null, "raman_active": true, "kinetic_energy": "F 100%", "motion": "stretches As–F symmetrically"}, {"frequency_cm-1": 674, "symmetry": "B1 (∥ c)", "relative_intensity": 100, "raman_active": true, "kinetic_energy": "F 69%, As 31%", "motion": "stretches As–F antisymmetrically"}, {"frequency_cm-1": 711, "symmetry": "B2 (∥ b)", "relative_intensity": 51, "raman_active": true, "kinetic_energy": "F 73%, As 27%", "motion": "stretches As–F antisymmetrically"}]}}, "structure": {"cell": {"a": 5.599, "b": 7.609, "c": 8.836}, "sites": [["Ag", "2a", 0, 0, 0], ["Ag", "4k", 0.25, 0.25, 0.7956], ["As", "2d", 0, 0, 0.5], ["F", "4g", 0, 0.2781, 0], ["F", "4h", 0, 0.2266, 0.5], ["F", "8l", 0.2197, -0.0043, 0.6409]], "relaxed_in": "r²SCAN+rVV10", "starting_structure": "a calculated one from the Alexandria database"}, "ground_state": {"method": "r²SCAN+rVV10", "program": "dft", "energy_above_hull_meV_per_atom": 116, "magnetic_order": "none"}, "notes_on_the_results": {"notes": ["No line or strength counts as a value, since the structure is unstable.", "The Born charges, as means over directions and each element's atoms, are 1.16 for Ag, 4.12 for As and −0.95 for F. A line's dipole needn't follow from the mean Born charges, since their principal values run from 0.53 to 1.63 for Ag and from −1.55 to −0.54 for F.", "An imaginary frequency means that in r²SCAN+rVV10 the crystal would distort along that vibration. Moving the atoms along the vibration at 49i cm⁻¹ would lower the space group to C2.", "The remaining notes are on the crystal's structure and ground state.", "The crystal's relaxation moved far from the starting structure.", "The crystal's strongest bonds, judged by their lengths, formed layers before its relaxation, and now form a three-dimensional network."]}, "run_times": {"this_property": ["r²SCAN+rVV10 finite-difference Γ-point phonons with their ground state (12 atoms, 96 k-points): 2.5 min on 16 vCPUs (Intel Xeon).", "r²SCAN DFPT permittivity and Born charges with their ground state (12 atoms, 96 k-points, further k-points of its own for the field's response): 37 s on 16 vCPUs (AMD EPYC).", "Together these used 50 vCPU-minutes."]}}